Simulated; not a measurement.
{"formula": "BaSrLaBiO6", "space_group": "Pc", "property": "effective masses", "method": {"name": "r²SCAN without spin–orbit coupling or phonons, as the bare bands' conductivity masses, averaged over each edge's carriers at 300 K", "program": "The DFT code and BoltzTraP2 26.3.1", "known_error": "We have no test on bands as narrow as its holes', whose masses depend strongly on the functional, and whose real carriers often hop as small polarons, while in our tests the electrons' masses of 12 semiconductors were 8% off HSE06's."}, "notes": ["A carrier's mass is the harmonic mean over directions.", "The distance to the next band is the least at one k-point, among the states within 0.1 eV of the edge.", "Spin–orbit coupling on its heavy atoms can change the masses markedly.", "Coordinates of k are in the reciprocal axes of the conventional cell.", "The remaining notes are on the crystal's structure and ground state.", "The gap in r²SCAN is typically 20 to 30% too narrow, by our tests."], "values": {"electron_mass_mₑ": 1.0, "electron_masses_by_direction_mₑ": {"along b": 0.78, "at 6° from a": 1.1, "at 6° from the normal to the ab plane": 1.3}, "electron_density_of_states_mass_mₑ": 1.3, "effective_density_of_conduction_states_at_300_K_per_cm3": 3.9e+19, "conduction_bottom_at": "Γ", "distance_to_the_next_conduction_band_eV": 0.0, "hole_mass_mₑ": 6.5, "hole_masses_by_direction_mₑ": {"along b": 4.9, "at 14° from [10−1]": 6.1, "at 21° from [101]": 11}, "hole_density_of_states_mass_mₑ": 8.8, "effective_density_of_valence_states_at_300_K_per_cm3": 6.5e+20, "valence_top_at": "zone-boundary point k = (0.5, 0, 0)", "distance_to_the_next_valence_band_eV": 0.0}, "structure": {"cell": {"a": 6.045, "b": 6.257, "c": 10.532, "beta": 124.62}, "sites": [["Ba", "2a", 0, 0.2166, 0], ["Sr", "2a", 0.2602, 0.2383, 0.7494], ["La", "2a", 0.5291, 0.3094, 0.4981], ["Bi", "2a", 0.7621, 0.2486, 0.2526], ["O", "2a", 0.1256, 0.2111, 0.4774], ["O", "2a", 0.4427, 0.3119, 0.0219], ["O", "2a", 0.5385, 0.0762, 0.3159], ["O", "2a", 0.6251, 0.4918, 0.8207], ["O", "2a", 0.8494, 0.0417, 0.6842], ["O", "2a", 0.9787, 0.456, 0.2049]], "relaxed_in": "r²SCAN", "starting_structure": "a calculated one from the Alexandria database"}, "ground_state": {"method": "r²SCAN", "program": "dft", "energy_above_hull_meV_per_atom": 24, "magnetic_order": "none"}, "notes_on_the_results": {"notes": ["The remaining notes are on the crystal's structure and ground state.", "Another structure of this formula, one from the Materials Project in space group P-1, lies 13 meV per atom below the crystal."]}, "run_times": {"this_property": ["r²SCAN single point with band energies, 5 runs (20 atoms, 36 k-points): from 16 s (bands at 53 k-points) to 72 s (bands at 320 k-points) on 16 vCPUs (AMD EPYC), summing to 3.4 min.", "BoltzTraP2, band interpolation and Boltzmann transport (20 atoms, 10 bands, 517 irreducible k-points): 5 s on 4 vCPUs (AMD EPYC).", "Together these used 55 vCPU-minutes."]}}